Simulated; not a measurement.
{"formula": "Li2UPuF8", "space_group": "I-4", "property": "magnetic ground state among collinear orders", "method": {"name": "r²SCAN+U (U = 1 eV on uranium and 1 eV on Pu)", "program": "dft", "known_error": "Our tests don't give its error for the magnetic order of a compound of Np or Pu, and it can choose the wrong order, or give one to a crystal that really has none."}, "notes": ["The moments are spins alone, and a site's is that within a sphere whose radius is about 0.4 of its atom's shortest bond.", "The values with spin–orbit coupling rest on a further run, with no atom moved and the spins started along c. All the others leave it out. A small change in an actinide's spin doesn't show that the coupling matters little.", "The moments on uranium and plutonium are the spins alone, without the orbital moment, which opposes the spin and is usually as large or larger. The real moments on uranium and plutonium, and their order, may be quite different, or they may vanish. With five 5f electrons plutonium's real moment is about 1 μB at most, and with six it is zero, so a larger spin here doesn't mean a larger real moment.", "In our tests on UO₂, CeO₂ and CeF₃, the gap in r²SCAN+U was about 1 to 3 eV too narrow (against the measured gaps in Chen and Kaltsoyannis, J. Phys. Chem. C 126, 11426, 2022; Lukens et al., Chemical Science, 2023; and Itoh et al., Journal of Luminescence, 2009)."], "caution": "Some of these results are doubtful; see the notes after them.", "values": {"magnetic_order": "ferrimagnetic", "kind_of_order_is_decided_in_this_method": false, "net_moment_μB_per_formula_unit": 2.0, "magnetisation_T": 0.14, "site_moments_μB": {"U": -2.52, "Pu": 4.46}, "with_spin_orbit": {"sizes_of_spin_moments_μB": {"U": 2.42, "Pu": 4.3}, "net_spin_moment_μB_per_formula_unit": 1.95}, "without_it_on_the_same_k_points": {"sizes_of_spin_moments_μB": {"U": 2.52, "Pu": 4.46}, "net_spin_moment_μB_per_formula_unit": 2.0}, "list_of_orders": [{"order": "spins opposed in 3/4 of the Pu–U pairs at 3.91 Å and half of the U–U pairs at 5.29 Å", "energy_meV_per_magnetic_atom": -2.4}, {"order": "the ground state's order (spins opposed in all of the Pu–U pairs at 3.91 Å and none of the U–U pairs at 5.29 Å)", "energy_meV_per_magnetic_atom": -2.3}, {"order": "spins opposed in half of the Pu–U pairs at 3.91 Å and all of the U–U pairs at 5.29 Å", "energy_meV_per_magnetic_atom": -2.2}, {"order": "parallel spins", "energy_meV_per_magnetic_atom": 0}]}, "structure": {"cell": {"a": 5.289, "c": 11.542}, "sites": [["Li", "2a", 0, 0, 0], ["Li", "2c", 0, 0.5, 0.25], ["U", "2b", 0, 0, 0.5], ["Pu", "2d", 0, 0.5, 0.75], ["F", "8g", 0.1576, 0.229, 0.3301], ["F", "8g", 0.1532, 0.7306, 0.9174]], "relaxed_in": "r²SCAN+U (U = 1 eV on uranium and 1 eV on Pu)", "starting_structure": "a calculated one from the Alexandria database"}, "ground_state": {"method": "r²SCAN+U", "program": "dft", "energy_above_hull_meV_per_atom": 48}, "notes_on_the_results": {"notes": ["By their coarse meshes of k-points, the list's energies can be several meV off.", "The magnetic order is undecided, since the lowest states are too close to rank with confidence. One of them has opposed spins and no net moment, and the values are for another. Spins are opposed in all of the Pu–U pairs at 3.91 Å and in none of the Pu–Pu pairs at 5.29 Å.", "This is the lowest state found from 16 collinear starts. The list's distances and energies, per U or Pu atom, are from rougher runs with fewer k-points, on the structure relaxed from parallel spins. With the two compared states relaxed and with the full k-points, this state lies 1.4 meV per U or Pu atom below parallel spins. The list leaves out further states, from −1.9 up.", "An order of the f orbitals shifts atoms by up to 0.03 Å, which is averaged out in the structure that is given. Before that averaging, Pu has 8 F at 2.36 to 2.46 Å; U has 8 F at 2.38 to 2.48 Å.", "The electrons with a U may settle in several states, and this is the lowest that a search found in this cell. The orbitals with a U have less symmetry than the starting structure, and the atoms were free to follow. A run that starts from free atoms' orbitals, with high parallel spins, ends instead in a metal. That lies 33 meV per atom above the lowest state that a search of the orbitals finds, with both on a starting guess that a learned potential had relaxed and DFT hadn't."]}}